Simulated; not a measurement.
{"formula": "Ni(IO3)2", "space_group": "P2_1", "property": "magnetic ground state among collinear orders", "method": {"name": "r²SCAN", "program": "dft", "known_error": "On insulators without a U in our tests, it told rightly whether a magnet has a net moment or is an antiferromagnet in 124 of 135, missed measured ordered moments by 0.4 μB on average, and gave an order to 9 of 22 that really have none. Its competing phases and elements may have used any of our builds. Put on one zero, their energies agreed within 0.13 meV per atom in nine of ten, but about one magnetic run in fifty ended in another state."}, "notes": ["The moments are spins alone, and a site's is that within a sphere whose radius is about 0.4 of its atom's shortest bond.", "A label such as O1 counts that element's sites, in the structure's order.", "The values with spin–orbit coupling rest on a further run, with no atom moved and the spins started along c. All the others leave it out."], "caution": "Some of these results are doubtful; see the notes after them.", "values": {"magnetic_order": "antiferromagnetic", "kind_of_order_is_decided_in_this_method": true, "net_moment_μB_per_formula_unit": 0.0, "site_moments_μB": {"Ni": [1.65, -1.65], "O1": [0.05, -0.05], "O3": [0.05, -0.05], "O5": [0.03, -0.03], "O6": [0.03, -0.03]}, "with_spin_orbit": {"sizes_of_spin_moments_μB": {"Ni": 1.65}}, "without_it_on_the_same_k_points": {"sizes_of_spin_moments_μB": {"Ni": 1.65}}, "list_of_orders": [{"order": "the ground state's order (spins opposed in none of the Ni–Ni pairs at 5.17 Å, none at 5.42 Å, none at 5.83 Å, all at 5.96 Å and none at 6.01 Å)", "energy_meV_per_magnetic_atom": -1.1}, {"order": "spins opposed in all of the Ni–Ni pairs at 5.17 Å, all at 5.42 Å, half at 5.83 Å, half at 5.96 Å and half at 6.01 Å", "energy_meV_per_magnetic_atom": -0.7}, {"order": "spins opposed in none of the Ni–Ni pairs at 5.17 Å, all at 5.42 Å, all at 5.83 Å, all at 5.96 Å and none at 6.01 Å", "energy_meV_per_magnetic_atom": -0.6}, {"order": "spins opposed in none of the Ni–Ni pairs at 5.17 Å, all at 5.42 Å, none at 5.83 Å, all at 5.96 Å and all at 6.01 Å", "energy_meV_per_magnetic_atom": -0.5}, {"order": "parallel spins", "energy_meV_per_magnetic_atom": 0}]}, "structure": {"cell": {"a": 5.424, "b": 5.169, "c": 9.317, "beta": 90.19}, "sites": [["Ni", "2a", 0.2328, 0, 0.2458], ["I", "2a", 0.2612, 0.4258, 0.5682], ["I", "2a", 0.2693, 0.9056, 0.9004], ["O", "2a", 0.0182, 0.7621, 0.3708], ["O", "2a", 0.0891, 0.7067, 0.7764], ["O", "2a", 0.1519, 0.7804, 0.0697], ["O", "2a", 0.3375, 0.2061, 0.4214], ["O", "2a", 0.4432, 0.2208, 0.1048], ["O", "2a", 0.4718, 0.2784, 0.6982]], "relaxed_in": "r²SCAN", "starting_structure": "a calculated one from the Alexandria database"}, "ground_state": {"method": "r²SCAN", "program": "dft", "energy_above_hull_meV_per_atom": 0}, "notes_on_the_results": {"notes": ["By their coarse meshes of k-points, the list's energies can be several meV off.", "Spins are parallel out to 5.83 Å, and opposed in all of the Ni–Ni pairs at 5.96 Å and in none at 6.01 Å. The spins form (001) layers 4.6 to 4.7 Å apart, two up and two down.", "This is the lowest state found from 11 collinear starts. The list's distances and energies, per Ni, are from rougher runs with fewer k-points, on the structure relaxed from parallel spins. With the full k-points, and relaxed only where that promised a gain, this state lies 1.1 meV per Ni below parallel spins. Relaxing this order promised next to no gain, so its structure is the one to which the parallel start relaxed. The list leaves out further states, from −0.4 up.", "Without a U, the gap in r²SCAN of a compound with moments on an open d shell can be several times too narrow."]}}